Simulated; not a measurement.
{"formula": "LaPd3Al5", "space_group": "Cmcm", "property": "Bader charges", "method": {"name": "r²SCAN, with Bader's analysis of the density", "program": "our DFT code", "known_error": "In our tests on over 100 crystals, our DFT code's and VASP's mean charges of an element differed by 0.01 e in the median, and by about 0.3 e at most, in perchlorates, where our DFT code's match a calculation with all the electrons."}, "notes": ["Sites are numbered by element in the order of the structure's list, and are given only where an element's atoms differ by 0.05 e or more.", "A Bader charge is not an oxidation state: in a salt it's usually smaller, and in an alloy it also counts how the atoms share the space.", "Our own script averages the atoms' charges, and gives any maximum of the density on a bond between two like atoms of a non-metal or metalloid to those atoms.", "Electrons between the atoms, as in an electride, count as an atom's unless the density has a maximum there."], "structure": {"cell": {"a": 4.116, "b": 12.838, "c": 12.607}, "sites": [["La", "4c", 0, 0.1662, 0.25], ["Pd", "4c", 0, 0.8775, 0.25], ["Pd", "8f", 0, 0.39, 0.5396], ["Al", "4a", 0, 0, 0], ["Al", "8f", 0, 0.2003, 0.5626], ["Al", "8f", 0, 0.4448, 0.1494]], "relaxed_in": "r²SCAN", "starting_structure": "a calculated one from the Alexandria database"}, "values": {"mean_charges_e": {"La": 1.64, "Pd": -2.99, "Al": 1.47}, "charges_of_unlike_sites_e": {"Pd1": -2.7, "Pd2": -3.14, "Al1": 1.55, "Al2": 1.49, "Al3": 1.4}, "mean_basin_volumes_Å3": {"La": 24.1, "Pd": 31.4, "Al": 9.6}}, "ground_state": {"method": "r²SCAN", "program": "our DFT code", "energy_above_hull_meV_per_atom": 62, "magnetic_order": "none"}, "run_times": {"this_property": ["Our DFT code, r²SCAN single point with Bader charges (18 atoms, 288 k-points): 26 s on 16 vCPUs (AMD EPYC)."]}}